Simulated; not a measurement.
{"formula": "MgAu2Sn", "space_group": "Pm", "property": "electric field gradients and quadrupole couplings", "method": {"name": "r²SCAN", "program": "dft", "known_error": "These runs use's own PAW data, which differ from the ground state's."}, "notes": ["The gradients are for atoms at rest. Vzz is the tensor's principal value of largest size. A coupling is the size of eQVzz/h, for the isotope's tabulated quadrupole moment Q (Stone, IAEA, INDC(NDS)-0833, 2021). A site's number counts its element's sites in the structure's order.", "Spin–orbit coupling is left out, which can move the gradients at and beside Au and Sn. In our tests it moved some heavy elements' by next to nothing, and Bi's in Bi₂Se₃ by over half."], "caution": "Some of these results are doubtful; see the notes after them.", "values": {"sites": {"Mg": {"Vzz_1e21_V_per_m2": 0.22, "asymmetry": 0.72, "isotope": "25Mg", "quadrupole_coupling_size_MHz": 1.05, "highest_NQR_line_MHz": 0.29}, "Au1": {"Vzz_1e21_V_per_m2": 16.4, "asymmetry": 0.08, "Vzz_axis": "at 89° to its shortest bond (to Au)", "isotope": "197Au", "quadrupole_coupling_size_MHz": 216, "highest_NQR_line_MHz": 108}, "Au2": {"Vzz_1e21_V_per_m2": 22.0, "asymmetry": 0.36, "Vzz_axis": "along a", "isotope": "197Au", "quadrupole_coupling_size_MHz": 290, "highest_NQR_line_MHz": 148}, "Sn": {"Vzz_1e21_V_per_m2": 8.64, "asymmetry": 0.35}}}, "structure": {"cell": {"a": 3.531, "b": 4.293, "c": 5.579, "beta": 107.29}, "sites": [["Mg", "1a", 0, 0, 0], ["Au", "1a", 0.2652, 0, 0.537], ["Au", "1b", 0.4515, 0.5, 0.8886], ["Sn", "1b", 0.7058, 0.5, 0.4005]], "relaxed_in": "r²SCAN", "starting_structure": "a calculated one from the Alexandria database"}, "ground_state": {"method": "r²SCAN", "program": "dft", "energy_above_hull_meV_per_atom": 73, "magnetic_order": "none"}, "notes_on_the_results": {"notes": ["By Löwdin's projections in the DFT code, Au1's d orbitals hold 9.69 electrons, and dxy + dx²−y² − (dxz + dyz)/2 − dz² is −0.02, with z along the axis of Vzz; Au2's d orbitals hold 9.76 electrons, and dxy + dx²−y² − (dxz + dyz)/2 − dz² is −0.04, with z along the axis of Vzz. These counts move charge from anions to cations, so they compare only between sites with like neighbours, and to about 0.03 electron. A positive imbalance makes Vzz more positive, but uneven p orbitals, which aren't counted, often outweigh it.", "The gradient at Au1 and Au2 is less sure than the known error says. Those of linear gold(I) were 11 to 38% too small, and those of square-planar gold(III) up to 1.9 mm/s off, most of all where the measured one is near zero.", "At Mg and Sn, a coarser mesh of k-points may change the gradient by up to a quarter, or by 0.04 × 10²¹ V/m² where it is small.", "The remaining notes are on the crystal's structure and ground state.", "Another structure of this formula, one from Alexandria in space group Cmcm, lies 6 meV per atom below the crystal."]}, "run_times": {"this_property": ["r²SCAN single point with electric field gradients (4 atoms, 11,934 k-points): 75 s on 16 vCPUs (Intel Xeon).", "r²SCAN single point with electric field gradients on a coarser k-mesh as a check (4 atoms, 4,784 k-points): 3.9 min on 4 vCPUs (Intel Xeon).", "r²SCAN single point (4 atoms, 2,574 k-points): 36 s on 16 vCPUs (Intel Xeon).", "Together these used 45 vCPU-minutes."]}}